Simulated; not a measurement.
{"formula": "ZnTe", "space_group": "F-43m", "property": "the electronic and static permittivities, Born charges and optical vibrations at Γ", "method": {"name": "a repeat of the dielectric response, starting from the crystal as relaxed in r²SCAN+rVV10", "program": "VASP 6.6.1", "run_in": "r²SCAN+rVV10", "the_first_calculation_was_run_in": "r²SCAN+rVV10", "as_run": ["VASP calculated the response to a field from finite fields, and the vibrations at Γ from displacements in r²SCAN+rVV10, for the crystal as our DFT code relaxed it."], "by_quantity": ["birefringence: r²SCAN+rVV10, of the electrons alone, at long wavelengths; in size", "refractive index: r²SCAN+rVV10, of the electrons alone, at long wavelengths"], "the_first_calculation_in_general": "Perturbation theory gives the electronic permittivity and, except in most magnets, the Born charges. Where it can't take the ground state's functional, another stands in. Harmonic vibrations give the ions' part. Against measurements, r²SCAN's electronic permittivity was typically 5% off (HSE06's 2%), at worst 31% high or 66% low, and the top frequency 3%. Across 120 crystals, r²SCAN's static permittivity was typically 4% off below 20, and 21% above. Our DFT code gives the electrons' response and force constants. A repeat uses VASP. Our own scripts take slopes where runs give only forces or Berry phases, impose symmetry and sum rules, find the modes, and apply Gonze and Lee's formulas.", "caveats": ["VASP's response to a field is on a fixed k-mesh, and unlike our DFT code's has no test of its own error."]}, "notes": ["VASP calculated the response to a field from finite fields, and the vibrations at Γ from displacements in r²SCAN+rVV10, for the crystal as our DFT code relaxed it.", "VASP's response to a field is on a fixed k-mesh, and unlike our DFT code's has no test of its own error. We set its finite fields up to 2.5 times as strong as those from which VASP warns of tunnelling."], "structure": {"cell": {"a": 6.082}, "sites": [["Zn", "4a", 0, 0, 0], ["Te", "4c", 0.25, 0.25, 0.25]], "relaxed_in": "r²SCAN+rVV10", "starting_structure": "a measured one from the Crystallography Open Database"}, "values": {"electronic_permittivity": 7.76, "static_permittivity": 10.2, "refractive_index": 2.785, "birefringence": 0, "lowest_optical_vibration_at_Γ_in_cm⁻¹": 181, "highest_vibration_at_Γ_without_the_longitudinal_shift_in_cm⁻¹": 181, "highest_vibration_at_Γ_with_the_longitudinal_shift_in_cm⁻¹": 208}, "notes_on_the_results": {"notes": ["Electronic permittivity ε∞, with the ions held: 7.76. Well below the gap and above the vibrations, the mean gives a refractive index of 2.785.", "Born charges in e, as means over directions: Zn +1.99, Te −1.99.", "Static permittivity, with the ions free and the cell held: 10.2. The ions' part comes from the vibration at 181 cm⁻¹, whose kinetic energy is 66% Zn and 34% Te.", "Optical vibrations at Γ, without the longitudinal shift, in cm⁻¹: 181* (×3). Those marked * are infrared-active. With the field that a long polar wave brings, the highest frequency in any direction is 208 cm⁻¹."]}, "run_times": {"this_calculation": ["VASP, r²SCAN+rVV10 finite-field permittivity and Born charges with their ground state (2 atoms, 7×7×7 k-mesh): 18 min on 16 vCPUs (Intel Xeon).", "VASP, r²SCAN+rVV10 forces in one displaced cell for Γ phonons, 4 runs (2 atoms, 7×7×7 k-mesh): 31 to 42 s each on 16 vCPUs, summing to 2.5 min.", "Together these used 5.5 vCPU-hours."]}}